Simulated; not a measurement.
{"formula": "MoN", "space_group": "P6_3mc", "property": "a first look at the mean thermal expansion and, from orthorhombic up, each axis's", "method": {"name": "quasi-harmonic phonons in a learned potential, starting from the crystal as relaxed in r²SCAN", "program": "the learned potential PET-OMat", "settings": {"potential": "PET-OMat"}, "in_general": "The potential, not DFT, relaxes the crystal, whose phonons are calculated with it pulled and pushed. Grüneisen's relation gives the expansion, at the volume of 0 K. A potential's phonons can change erratically with strain. Which axis expands most is often wrong. The potential gives the forces and stresses. Our own scripts relax the crystal and take its compliance and force constants by finite differences, phonopy interpolates those, and the scripts sum over the modes."}, "caution": "Some of these results are doubtful; see the notes after them.", "values": {"mean_linear_thermal_expansion_at_300_K_by_a_learned_potential_in_10⁻⁶/K": null, "mean_linear_thermal_expansion_from_300_to_1000_K_by_a_learned_potential_in_10⁻⁶/K": null, "mean_Grüneisen_parameter_at_300_K_by_a_learned_potential": null, "thermal_pressure_coefficient_at_300_K_by_a_learned_potential_in_MPa/K": null, "Reuss_bulk_modulus_at_300_K_by_a_learned_potential_in_GPa": null, "heat_capacity_at_constant_pressure_at_300_K_by_a_learned_potential_in_J/(K·mol_of_atoms)": null, "thermal_expansion_along_a_at_300_K_by_a_learned_potential_in_10⁻⁶/K": null, "thermal_expansion_along_b_at_300_K_by_a_learned_potential_in_10⁻⁶/K": null, "thermal_expansion_along_c_at_300_K_by_a_learned_potential_in_10⁻⁶/K": null}, "structure": {"cell": {"a": 5.737, "c": 5.638}, "sites": [["Mo", "2a", 0, 0, 0], ["Mo", "6c", 0.4858, 0.5142, 0.0066], ["N", "2b", "1/3", "2/3", 0.7313], ["N", "6c", 0.1665, 0.8335, 0.263]], "relaxed_in": "r²SCAN", "starting_structure": "a measured one from the Crystallography Open Database"}, "notes_on_the_results": {"notes": ["Thermal expansion, quasi-harmonic to first order, in the learned potential PET-OMat, which learned PBE: not settled, since on a structure that the potential relaxed and DFT didn't, the crystal's phonons, averaged over its pulls and pushes, have an imaginary mode of 68i cm⁻¹ at q = (0.04, 0, 0.05), which has 95% of its kinetic energy on Mo. It may be unstable, or turn so under a slight strain, but a potential can also invent such a mode. Here q is in the reciprocal axes of the conventional cell."]}, "run_times": {"this_calculation": ["The learned potential PET-OMat, relaxation (16 atoms): 9 s on 4 vCPUs (Intel Xeon).", "The learned potential PET-OMat, relaxation, and quasi-harmonic phonons in supercells (16-atom unit cell): 1.7 min on 4 vCPUs (Intel Xeon).", "Together these used 7.4 vCPU-minutes."]}}